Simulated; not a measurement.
{"formula": "Rb2SnBr6", "space_group": "Fm-3m", "property": "relaxed structure and ground state", "method": {"name": "optB86b-vdW", "program": "VASP 6.6.1", "in_general": "The crystal is relaxed with density functional theory in VASP, a plane-wave PAW code, using optB86b-vdW, a nonlocal van der Waals functional, with spin. DFT starts from a learned potential's guess (PET-MAD or PET-OMat) where that lies near the starting structure, and from the starting structure too where the guess goes far. A few collinear magnetic orders are tried wherever a moment survives, and the relaxation keeps the starting symmetry unless such an order lowers it. All this is at 0 K, for perfectly ordered crystals, without zero-point energy, spin–orbit coupling or a Hubbard U. VASP gives the energies, forces and stresses, and our own optimiser moves the atoms and the cell, with the stress corrected for the finite cutoff."}, "structure": {"cell": {"a": 10.629}, "sites": [["Rb", "8c", 0.25, 0.25, 0.25], ["Sn", "4a", 0, 0, 0], ["Br", "24e", 0.248, 0, 0]], "relaxed_in": "optB86b-vdW", "starting_structure": "a calculated one from the Materials Project", "before_relaxation": {"space_group": "Fm-3m", "cell": {"a": 10.782}, "sites": [["Rb", "8c", 0.25, 0.25, 0.25], ["Sn", "4a", 0, 0, 0], ["Br", "24e", 0.2432, 0, 0]]}}, "values": {"volume_Å3_per_atom": 33.36, "density_g_per_cm3": 4.25, "formation_energy_eV_per_atom": -1.253, "band_gap_eV": 0.99, "least_direct_gap_eV": 0.99, "magnetic_order": "none"}, "notes_on_the_results": {"notes": ["Relaxed Rb₂SnBr₆: space group Fm-3m, 9 atoms in the primitive cell, 33.36 Å³ per atom, 4.25 g/cm³", "Neighbours: Rb has 12 Br at 3.76 Å [RbBr₁₂ cuboctahedron]. Sn has 6 Br at 2.64 Å [SnBr₆ octahedron]. Br has 1 Sn at 2.64 Å and 4 Rb at 3.76 Å.", "Formation energy: −1.253 eV per atom, from bcc Rb (space group Im-3m), white Sn (space group I4_1/amd; optB86b-vdW puts this form 23 meV per atom lower than grey Sn) and solid Br₂ (space group Cmce).", "Magnetism: no moments survive from a start with parallel spins.", "Band gap (optB86b-vdW): 0.99 eV, direct, at Γ."]}, "run_times": {"this_calculation": ["VASP, optB86b-vdW single point, 2 runs (9 atoms): 34 s (16 k-points, spin-polarised, light settings) and 38 s (4×4×4 k-mesh) on 16 vCPUs.", "The learned potential PET-OMat, finite-difference Hessian to precondition DFT's relaxation, 2 runs (9 atoms): 9 s each on 4 vCPUs (AMD EPYC).", "VASP, optB86b-vdW relaxation, 2 runs (9 atoms): 79 s (3×3×3 k-mesh, 3 steps) and 1.9 min (16 k-points, 4 steps) on 16 vCPUs.", "VASP, optB86b-vdW single point with band energies (9 atoms, 4×4×4 k-mesh, bands at 34 k-points): 67 s on 16 vCPUs (Intel Xeon).", "Together these used 90 vCPU-minutes."]}}